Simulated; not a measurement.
{"formula": "Ba3Sr6Ca", "space_group": "P2_1/m", "property": "orbital make-up of the electronic states", "method": {"name": "r²SCAN, with Löwdin's projections of the states", "program": "our DFT code", "known_error": "In our tests on 61 crystals, our DFT code and VASP agreed within 0.05 eV on a centre and 1 point on a share nine times in ten, but another choice of orbitals often changes a share by 10 to 60% of itself, and typically moves a centre by 0.1 eV, or by 0.3 for an early metal's d and 0.7 for a metal's p."}, "notes": ["Our DFT code projects the states on free atoms' orbitals, made orthogonal by Löwdin's method, and our own script averages over energy, so counts and shares are approximate.", "A shell's centre is the mean energy of the middle 80% of its filled states, over all its element's atoms, and its marks are the means around their 10% and 90% points. Its count includes its share of the bonds, so a formally empty shell has one too.", "Energies are from the Fermi level, and states are counted down to −17 eV. A shell may have gaps between its marks, so its centre is a mean and needn't be a level. Weight in a distant band can pull a mark far out, and the centre too.", "Densities of states are of both spins, and are converged to about 5%, except beside narrow peaks and in dips. Those at the Fermi level are averaged over about 0.1 eV, so beside a steep edge they take in its tail.", "The rest of the states lies in shells that aren't named, such as most elements' outer s, or in no orbital, as between the atoms. Most metals' empty p shells aren't projected on, so their neighbours' counts and shares take in part of that weight.", "The empty d shells of Ba, Sr and Ca are projected on for the shares, and not for the counts.", "The d shells of Ba, Sr and Ca are wide enough to take in part of the neighbours' states, so their weight at the Fermi level can be too high.", "These states are calculated without spin–orbit coupling, which would split Ba 5p."], "caution": "The crystal's structure or ground state is in some doubt; see the notes after the results.", "values": {"filled_shells": {"Ba 5p": {"electrons_per_atom": 6.0, "centre_eV": -14.57, "lower_mark_eV": -14.7, "upper_mark_eV": -14.5}}, "states_at_the_fermi_level_per_eV_per_atom": 0.46, "mean_states_per_eV_per_atom_in_ranges_from_the_fermi_level": {"−1.5 to 0 eV": 0.95, "−0.3 to 0 eV": 1.04, "0 to 0.3 eV": 0.55, "0 to 1.5 eV": 1.47}, "shares_at_the_fermi_level_percent": {"Sr 4d": 49, "Ba 5d": 27, "Ca 3d": 6, "the rest": 17}, "states_at_the_fermi_level_per_eV_per_atom_of_its_element": {"Ba 5d": 0.41, "Sr 4d": 0.38, "Ca 3d": 0.29}}, "structure": {"cell": {"a": 11.538, "b": 7.024, "c": 15.132, "beta": 109.35}, "sites": [["Ba", "2e", 0.0962, 0.25, 0.2344], ["Ba", "2e", 0.3005, 0.25, 0.0293], ["Ba", "2e", 0.6935, 0.25, 0.6287], ["Sr", "2e", 0.0993, 0.25, 0.7246], ["Sr", "2e", 0.2904, 0.25, 0.5349], ["Sr", "2e", 0.4995, 0.25, 0.8322], ["Sr", "2e", 0.509, 0.25, 0.3348], ["Sr", "2e", 0.7034, 0.25, 0.1409], ["Sr", "2e", 0.9005, 0.25, 0.9329], ["Ca", "2e", 0.9033, 0.25, 0.4366]], "relaxed_in": "r²SCAN", "starting_structure": "a calculated one from the Alexandria database"}, "ground_state": {"method": "r²SCAN", "program": "our DFT code", "energy_above_hull_meV_per_atom": 0, "magnetic_order": "ferromagnetic", "kind_of_order_is_decided_in_this_method": false}, "notes_on_the_results": {"notes": ["Within 1.5 eV of the Fermi level the density of states, per eV and atom and averaged over about 0.1 eV, is highest (2.25) at +1.45 eV. Within 1.5 eV of the Fermi level it is lowest (0.36) at +0.10 eV.", "The remaining notes are on the crystal's structure and ground state.", "The magnetic order is undecided, since no order with opposed spins was tried. DFT often gives a metal weak moments that the real one lacks, so this one's may not be real."]}, "run_times": {"this_property": ["Our DFT code, r²SCAN single point with density of states, 2 runs (20 atoms, 60 k-points, 300-point k-mesh for the density of states, spin-polarised): 13 to 16 min each on 32 vCPUs (AMD EPYC).", "Of these, the runs added for the analysis of the shells (methods run: r²SCAN) used 6.9 vCPU-hours.", "Of these, the runs added for the analysis of the Fermi level (methods run: r²SCAN) used 8.3 vCPU-hours.", "A calculation may also rest on runs that weren't added for it."]}}